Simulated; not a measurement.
{"formula": "Sr4Co3C5", "space_group": "P-1", "property": "magnetic ground state among collinear orders", "method": {"name": "r²SCAN", "program": "dft", "known_error": "On insulators without a U in our tests, it told rightly whether a magnet has a net moment or is an antiferromagnet in 124 of 135, missed measured ordered moments by 0.4 μB on average, and gave an order to 9 of 22 that really have none. Its competing phases and elements may have used any of our builds. Put on one zero, their energies agreed within 0.13 meV per atom in nine of ten, but about one magnetic run in fifty ended in another state."}, "notes": ["The moments are spins alone, and a site's is that within a sphere whose radius is about 0.4 of its atom's shortest bond.", "A label such as Co1 counts that element's sites, in the structure's order.", "r²SCAN puts the magnetic metals Cr, Fe and Co too low in energy beside many of their compounds, so one that has been made can seem unstable, most of all where that element is among its competing phases."], "caution": "Some of these results are doubtful; see the notes after them.", "values": {"magnetic_order": "antiferromagnetic", "kind_of_order_is_decided_in_this_method": true, "net_moment_μB_per_formula_unit": 0.0, "site_moments_μB": {"Co1": [1.58, -1.58], "Co2": [1.09, -1.09], "C2": [0.03, -0.03]}, "list_of_orders_from_another_structure_or_filling": [{"order": "spins opposed in none of the Co1–Co2 pairs at 2.64 Å, all at 4.98 Å and all of the Co2–Co2 pairs at 6.89 Å", "energy_meV_per_magnetic_atom": -11.9}, {"order": "spins opposed in half of the Co1–Co2 pairs at 2.64 Å, none at 4.98 Å and none of the Co2–Co2 pairs at 6.89 Å", "energy_meV_per_magnetic_atom": -8.8}, {"order": "the ground state's order (spins opposed in half of the Co1–Co2 pairs at 2.64 Å, all at 4.98 Å and none of the Co2–Co2 pairs at 6.89 Å)", "energy_meV_per_magnetic_atom": -8.1}, {"order": "parallel spins", "energy_meV_per_magnetic_atom": 0}, {"order": "spins opposed in all of the Co1–Co2 pairs at 2.64 Å, none at 4.98 Å and all of the Co2–Co2 pairs at 6.89 Å (0.6 to 1.7 μB on Co)", "energy_meV_per_magnetic_atom": 48}]}, "structure": {"cell": {"a": 3.86, "b": 5.971, "c": 10.243, "alpha": 99.72, "beta": 99.04, "gamma": 107.83}, "sites": [["Sr", "2i", 0.3126, 0.2027, 0.4004], ["Sr", "2i", 0.4331, 0.6702, 0.1616], ["Co", "1a", 0, 0, 0], ["Co", "2i", 0.2615, 0.7721, 0.8425], ["C", "1d", 0.5, 0, 0], ["C", "2i", 0.0507, 0.7051, 0.3846], ["C", "2i", 0.0901, 0.5055, 0.699]], "relaxed_in": "r²SCAN", "starting_structure": "a calculated one, made by putting other elements into a structure from the Materials Project or the Crystallography Open Database and relaxing it with the learned potential PET-OMat"}, "ground_state": {"method": "r²SCAN", "program": "dft", "energy_above_hull_meV_per_atom": 57}, "notes_on_the_results": {"notes": ["By their coarse meshes of k-points, the list's energies can be several meV off.", "The runs in the list of orders had another structure, spin state or filling of the orbitals than the ground state, so their energies don't measure the coupling of its spins.", "The crystal's relaxation began in space group C2/m with 12 atoms in the primitive cell, and didn't keep that symmetry.", "Spins are parallel out to 2.47 Å, and opposed in all of the Co1–Co2 pairs at 2.83 Å and in all of the Co2–Co2 pairs at 3.65 Å. The spins form alternating (111) layers, 2.4 Å apart.", "This is the lowest state found from 16 collinear starts. The list's distances and energies, per Co, are from rougher runs with fewer k-points, on the structure to which parallel spins first relaxed. With the two compared states relaxed and with the full k-points, this state lies 59 meV per Co below parallel spins. The order that is lowest in the list has no final run to set against this one, so the pattern of the opposed spins is in doubt. The list leaves out further states, from −8.1 up.", "This order ends lower than in the list, after a relaxation that strains the crystal by up to 2.2% and shifts atoms by up to 0.18 Å.", "Parallel spins gain 24 meV per Co by a distortion that changes the crystal's symmetry, to which an opposed order led, and the comparison allows for that.", "Calculated moments can open a gap as narrow as this crystal's in one that is really a metal, as r²SCAN's do in TaSe₂, though a real gap may also be wider."]}}